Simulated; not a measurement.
{"material": "amorphous Si₅₃B₄₇ oxynitride with 46% N", "nominal_atomic_percent": {"B": 19.3, "N": 27.11, "O": 31.82, "Si": 21.77}, "how_its_cells_were_made": "The learned potential PET-MAD-S 1.6 cooled 6 melts of about 101 atoms (starting temperature 3700 to 4500 K) at 100 to 120 K/ps, with its pressure corrected to DFT's, to 45% of their starting temperature, and then to 300 K in a few ps. VASP, in r²SCAN+rVV10 without spin, then relaxed each glass's atoms and volume at 0 K. Springs kept the hot anions from pairing. So fast a quench leaves more disorder than a real glass has, and the composition may really crystallise or unmix.", "caution": "Some of these results are doubtful; see the notes after them.", "cell": "Number 3 of 6. One cell's values scatter about the glass's.", "atoms_in_the_cell": {"B": 19, "N": 27, "O": 32, "Si": 22}, "structure": {"method": "A learned potential's quench, last relaxed in r²SCAN+rVV10 by our DFT code.", "cubic_cell_side_angstrom": 10.945, "positions_angstrom": {"B": [[6.76, 9.33, 5.35], [3.99, 5.64, 5.82], [9.74, 7.48, 2.3], [9.65, 3.18, 2.07], [5.5, 10.67, 9.93], [3.96, 1.07, 8.45], [8.8, 1.04, 1.53], [10.02, 5.6, 1.9], [2.39, 10.22, 9.52], [0.91, 3.31, 8.61], [2.25, 1.15, 2.74], [0.43, 7.31, 8.04], [0.56, 7.39, 0.5], [1.31, 0.82, 9.05], [5.67, 4.36, 10.03], [3.49, 7.5, 2.11], [7.48, 3.69, 3.06], [2.94, 7.32, 7.01], [9.38, 7.39, 9.22]], "N": [[4.24, 4.84, 7.03], [7.85, 0.06, 1.51], [2.77, 0.6, 9.08], [9.19, 2.37, 6.23], [4.42, 3.88, 2.59], [0.95, 10.45, 9.49], [9.73, 4.93, 5.39], [0.35, 3.73, 7.29], [2.91, 6.62, 5.76], [1.88, 7.54, 7.96], [8.48, 4.4, 7.86], [9.29, 6.27, 3.01], [6.0, 5.29, 9.09], [7.58, 9.69, 4.17], [0.46, 1.88, 8.66], [8.82, 3.38, 3.28], [9.72, 1.93, 1.44], [10.46, 6.81, 1.23], [4.41, 7.47, 7.58], [1.53, 6.74, 10.65], [8.36, 6.68, 9.51], [6.85, 10.15, 9.76], [5.14, 3.46, 10.77], [6.74, 9.64, 6.84], [1.63, 4.02, 9.51], [10.54, 8.1, 8.95], [5.17, 0.33, 8.65]], "O": [[0.55, 6.83, 4.47], [9.7, 8.77, 2.71], [0.6, 8.77, 0.46], [2.16, 4.89, 3.7], [3.53, 6.11, 9.6], [4.78, 10.69, 0.12], [4.71, 5.47, 4.7], [7.24, 8.74, 1.28], [10.15, 10.55, 4.54], [6.98, 3.75, 1.78], [4.44, 2.93, 5.19], [3.9, 2.2, 7.67], [5.42, 10.17, 2.66], [3.13, 0.41, 2.01], [9.31, 9.8, 10.52], [1.52, 0.46, 3.66], [10.86, 2.39, 4.29], [5.49, 1.63, 1.79], [6.94, 6.78, 7.23], [4.17, 7.59, 1.1], [2.08, 2.5, 2.53], [7.74, 1.26, 8.05], [3.08, 9.07, 9.82], [10.28, 4.32, 1.56], [6.36, 3.06, 6.94], [10.67, 6.33, 7.4], [0.63, 0.94, 6.21], [2.46, 4.74, 1.09], [5.9, 8.24, 5.23], [6.68, 3.84, 4.16], [2.7, 7.42, 3.14], [9.35, 7.89, 5.16]], "Si": [[7.0, 9.84, 2.54], [7.53, 5.76, 8.41], [7.82, 9.84, 0.17], [9.26, 9.24, 4.23], [2.73, 3.97, 2.46], [5.49, 3.2, 1.43], [7.91, 2.77, 7.32], [2.1, 5.12, 10.52], [4.59, 5.89, 8.31], [4.68, 0.25, 1.64], [0.28, 0.83, 4.62], [2.57, 7.55, 9.58], [5.08, 4.0, 4.13], [10.8, 9.39, 10.12], [9.9, 6.43, 4.58], [10.8, 2.09, 7.06], [6.78, 10.87, 8.14], [2.06, 6.41, 4.28], [10.07, 4.85, 7.08], [9.58, 3.31, 4.79], [4.75, 3.2, 6.77], [5.92, 8.01, 6.87]]}}, "density": {"method": "The volume that VASP's r²SCAN+rVV10 gave after the learned potential's quench.", "known_error": "It was 4% from the measured density (root mean square) in 45 oxide glasses and dense films.", "g_per_cm3": 2.17}, "thermal_conductivity": {"method": "Calculated by the harmonic theory of Allen and Feldman, in r²SCAN+rVV10 without spin, by our plane-wave PAW DFT code. That relaxed the cell's atoms again at its volume, to 0.003 eV/Å, and found its force constants by perturbation theory, at 500 eV and Γ. They were interpolated to 4×4×4 wavevectors, with the long-ranged forces of the Born charges. A mode's diffusivity sums its couplings to the others by the heat flux, and we gave that sum's delta function a Gaussian's standard deviation of 1.9 meV, which is four spacings of the lower half of the modes. The modes have Bose–Einstein statistics, and the structure is frozen at every temperature. Anharmonicity, the long free paths of sound waves, any electrons' heat and a film's interfaces are left out.", "known_error": "It usually reads low, and it failed its check on films. For about 55 bulk oxide glasses at room temperature, it gave a median 0.8 of the measured value, and 0.65 to 1.1 for eight in ten. About a quarter of those were measured as diffusivities, which we multiplied by our own heat capacities. For 19 oxide and nitride films the median was 0.8 too, but that range was 0.5 to 1.6, and it predicted the changes between one laboratory's films no better than assuming none. In–Zn and In–Ga–Zn oxides read 0.45 to 0.75, and no oxide of Hf or Zr could be checked. Other temperatures are nearly unchecked, and the cold values can be much lower still, as Si₃N₄'s was at 100 K.", "at_300_k_w_per_m_k": 0.865, "along_x_y_and_z_at_300_k_w_per_m_k": [0.912, 0.856, 0.828], "by_temperature_w_per_m_k": {"100 K": 0.37, "150 K": 0.548, "200 K": 0.683, "250 K": 0.785, "300 K": 0.865, "400 K": 0.978, "500 K": 1.05, "600 K": 1.1}}, "dielectric_response": {"method": "Perturbation theory in r²SCAN+rVV10 by our DFT code, on a shifted 2×2×2 mesh, with the ions' part from the harmonic modes at Γ. One soft mode can dominate that part in a cell.", "known_error": "These weren't themselves checked against measurements. In 356 oxide cells both constants were a median 2% above those of a method in VASP, whose static constant erred by about 25% against measured oxides. That one was 1.6 to 1.8 times too high for five of nine films with much La or Zr, and only 0.4 to 0.6 of the four highest measured constants, those of Nb₂O₅, SrTa₂O₆, LaLuO₃ and a bismuth borate.", "electronic_dielectric_constant": 2.7, "static_dielectric_constant": 4.77, "mean_born_charges_e": {"B": 1.99, "N": -2.01, "O": -1.72, "Si": 3.25}}, "notes_on_the_results": {"caution": ["In this cell, as last relaxed in r²SCAN+rVV10 by our DFT code, boron has only two neighbours within 2 Å at 4 of 19 sites. The learned potential's fast quench often leaves such atoms, which a real glass needn't have. In r²SCAN+rVV10, cells with them typically have a harmonic mode at 1,800 to 2,100 cm⁻¹, which cells without them lack."]}, "run_times": ["r²SCAN+rVV10 relaxation, perturbation theory with a field and Allen–Feldman sums in our DFT code (100 atoms): 371 s on 16 vCPUs (Intel Xeon)."]}